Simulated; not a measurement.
{"formula": "CrCo3", "space_group": "Pmmn", "property": "orbital make-up of the electronic states", "method": {"name": "r²SCAN, with Löwdin's projections of the states", "program": "our DFT code", "known_error": "In our tests on 61 crystals, our DFT code and VASP agreed within 0.05 eV on a centre and 1 point on a share nine times in ten, but another choice of orbitals often changes a share by 10 to 60% of itself, and typically moves a centre by 0.1 eV, or by 0.3 for an early metal's d and 0.7 for a metal's p."}, "notes": ["Our DFT code projects the states on free atoms' orbitals, made orthogonal by Löwdin's method, and our own script averages over energy, so counts and shares are approximate.", "A shell's centre is the mean energy of the middle 80% of its filled states, over all its element's atoms, and its marks are the means around their 10% and 90% points. Its count includes its share of the bonds, so a formally empty shell has one too.", "Energies are from the Fermi level, and states are counted down to −12 eV, or −17 for Cr 3d. A shell may have gaps between its marks, so its centre is a mean and needn't be a level. Weight in a distant band can pull a mark far out, and the centre too.", "Densities of states are of both spins, and are converged to about 5%, except beside narrow peaks and in dips. Those at the Fermi level are averaged over about 0.1 eV, so beside a steep edge they take in its tail.", "The rest of the states lies in shells that aren't named, such as most elements' outer s, or in no orbital, as between the atoms. Most metals' empty p shells aren't projected on, so their neighbours' counts and shares take in part of that weight.", "The remaining notes are on the crystal's structure and ground state.", "r²SCAN puts the magnetic metals Cr, Fe and Co too low in energy beside many of their compounds, so one that has been made can seem unstable, most of all where that element is among its competing phases.", "r²SCAN can give a metal moments that are too large, or that the real one lacks, and can choose the wrong order."], "caution": "The crystal's structure or ground state is in some doubt; see the notes after the results.", "values": {"filled_shells": {"Cr 3d": {"electrons_per_atom": 5.1, "centre_eV": -2.75, "lower_mark_eV": -4.8, "upper_mark_eV": -0.6}, "Co 3d": {"electrons_per_atom": 7.8, "centre_eV": -2.71, "lower_mark_eV": -4.7, "upper_mark_eV": -0.9}}, "states_at_the_fermi_level_per_eV_per_atom": 0.72, "mean_states_per_eV_per_atom_in_ranges_from_the_fermi_level": {"−1.5 to 0 eV": 1.19, "−0.3 to 0 eV": 0.79, "0 to 0.3 eV": 0.78, "0 to 1.5 eV": 1.21}, "shares_at_the_fermi_level_percent": {"Co 3d": 63, "Cr 3d": 24, "the rest": 13}, "states_at_the_fermi_level_per_eV_per_atom_of_its_element": {"Cr 3d": 0.69, "Co 3d": 0.6}}, "structure": {"origin_choice": 2, "cell": {"a": 4.038, "b": 5.003, "c": 4.392}, "sites": [["Cr", "2a", 0.25, 0.25, 0.1604], ["Co", "2b", 0.25, 0.75, 0.1795], ["Co", "4e", 0.25, 0.0015, 0.6609]], "relaxed_in": "r²SCAN", "starting_structure": "a calculated one from the Alexandria database"}, "ground_state": {"method": "r²SCAN", "program": "our DFT code", "energy_above_hull_meV_per_atom": 157, "magnetic_order": "ferrimagnetic"}, "notes_on_the_results": {"notes": ["Within 1.5 eV of the Fermi level the density of states, per eV and atom and averaged over about 0.1 eV, is highest (2.11) at +0.95 eV. It stays above half of that from +0.38 to +1.23 eV. Within 1.5 eV of the Fermi level it is lowest (0.50) at the upper end of that range.", "The remaining notes are on the crystal's structure and ground state.", "Another structure of this formula, one from the Materials Project in space group P6_3/mmc, lies 17 meV per atom below the crystal."]}, "run_times": {"this_property": ["Our DFT code, r²SCAN single point with density of states (8 atoms, 504 k-points, 3,120-point k-mesh for the density of states, spin-polarised): 37 s on 16 vCPUs (AMD EPYC)."]}}